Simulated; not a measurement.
{"material": "amorphous Hf₀.₇Sr₀.₃O₁.₇ on 4H-SiC", "family": "amorphous insulators on GaN and silicon carbide", "design": {"channel": "4H-SiC", "host": "Hf", "guest": "Sr", "share": 0.3, "nitrogen": 0}, "what": "one cell of amorphous Hf₀.₇Sr₀.₃O₁.₇", "formula": "Hf26Sr11O63", "method": "Quenched from the melt with the learned potential PET-MAD, which also gave the vibrations, and relaxed with its cell in r²SCAN (our DFT code). The gap with vibrations is from one snapshot, so its difference from the gap at rest is noisy. A gap is at Γ. It passes over one filled level for every 20 anions, and up to as many empty ones that are spread over fewer than ten atoms. The optical permittivity is from r²SCAN in VASP.", "check_against_measurements": {"summary": "Barriers for holes were compared with 18 photoemission values from three groups, mostly of simple oxides on GaN. A change of insulator within one group's values was 0.63 eV off, against 1.03 eV for predicting no change, but among the metal oxides alone it was hardly better than predicting no change. Barriers for electrons failed the same check (1.6 eV off, no better than no change), and oxynitrides, the interface's own dipole and the other properties are unchecked.", "properties": {"barrier for holes": {"bar": "missed, with an error in a change of 0.63 eV, where 0.5 was allowed and predicting no change gives 1.03", "least_change_taken_as_resolved": "0.65 eV"}}, "failed": {"barrier for electrons": "an error in a change of 1.63 eV, against a bar of 0.50 and 1.60 for predicting no change"}}, "known_limit": "Against 12 measured cases on GaN and SiC, ten of this method's conduction edges were within about 0.8 eV, as often high as low. MgO's was about 3 eV too low, and that of an oxide of Al and Ti 1.5 eV too high. So a change in the barrier for electrons between insulators was no better than predicting none.", "caveats": ["By our own rule, a cell is partly crystallised if its cations' strongest Bragg peak is over half a perfect crystal's. Glassy ones have 0.15 to 0.4 of it, and some lie between.", "The hybrid's gaps of these glasses can miss those of real films by about 2 eV either way. Silica's is 9.9 eV against a measured 8.9 (Afanas'ev and Stesmans, 2000), and MgO's barriers on GaN are 2.3 eV for holes and 0.1 for electrons, against a measured 1.2 and 2.8 (Supardan and colleagues, 2019)."], "quench_ps": 13.8, "partly_crystallised": false, "density_g_cm3": 7.259, "optical_permittivity_zz": 3.57, "gap_ev": {"r2scan": 4.339, "hse06": 5.358, "dielectric_dependent_pbe0": 6.378, "dielectric_dependent_pbe0_with_vibrations": 5.925}, "cations": {"Hf": {"anions_around": 6.038, "median_bond_angstrom": 2.092}, "Sr": {"anions_around": 6.818, "median_bond_angstrom": 2.648}}, "largest_force_left_ev_angstrom": 0.02, "structure_from_learned_potential": {"lattice_angstrom": [[11.461, 0.0, 0.0], [0.0, 11.461, 0.0], [0.0, 0.0, 11.461]], "sites_fractional": [["Sr", 0.5495, 0.2685, 0.1835], ["Sr", 0.0768, 0.95, 0.9395], ["O", 0.115, 0.288, 0.848], ["Hf", 0.4952, 0.7492, 0.467], ["Hf", 0.7995, 0.3918, 0.2667], ["O", 0.9058, 0.1413, 0.5888], ["Sr", 0.708, 0.2074, 0.5138], ["Hf", 0.3653, 0.0394, 0.1262], ["O", 0.2172, 0.4163, 0.1281], ["O", 0.8936, 0.9951, 0.0565], ["Hf", 0.6125, 0.5845, 0.1984], ["O", 0.6948, 0.9306, 0.9828], ["O", 0.7132, 0.4881, 0.8795], ["Hf", 0.5626, 0.8802, 0.2313], ["O", 0.112, 0.9813, 0.4088], ["O", 0.4296, 0.1293, 0.7656], ["O", 0.8525, 0.4243, 0.4297], ["Sr", 0.2934, 0.2702, 0.705], ["O", 0.6896, 0.7422, 0.4769], ["O", 0.655, 0.7272, 0.0922], ["Hf", 0.7802, 0.0791, 0.9269], ["Hf", 0.0687, 0.4562, 0.7888], ["O", 0.4431, 0.6873, 0.8971], ["O", 0.1316, 0.6484, 0.5136], ["O", 0.3343, 0.6395, 0.694], ["O", 0.9443, 0.3486, 0.6942], ["O", 0.7658, 0.6115, 0.295], ["O", 0.3216, 0.9237, 0.644], ["Hf", 0.19, 0.1016, 0.3068], ["O", 0.433, 0.1628, 0.0232], ["Sr", 0.0251, 0.3287, 0.4964], ["O", 0.5264, 0.0889, 0.5463], ["Hf", 0.8866, 0.971, 0.6218], ["O", 0.2794, 0.1235, 0.4707], ["Hf", 0.2776, 0.5562, 0.5564], ["Hf", 0.3451, 0.7948, 0.775], ["Hf", 0.4422, 0.0835, 0.3912], ["Sr", 0.351, 0.5075, 0.9567], ["O", 0.3998, 0.419, 0.6064], ["Hf", 0.8317, 0.7737, 0.3577], ["O", 0.6466, 0.3977, 0.5616], ["O", 0.895, 0.2263, 0.9233], ["Sr", 0.8927, 0.0592, 0.2813], ["Hf", 0.5314, 0.0038, 0.694], ["Hf", 0.4959, 0.4065, 0.4635], ["Hf", 0.8267, 0.6157, 0.8327], ["O", 0.2082, 0.6493, 0.1965], ["O", 0.1621, 0.439, 0.6348], ["O", 0.1862, 0.0589, 0.113], ["O", 0.1281, 0.1245, 0.6802], ["O", 0.4756, 0.9083, 0.8393], ["O", 0.5232, 0.8138, 0.6365], ["O", 0.7623, 0.2294, 0.2907], ["O", 0.6754, 0.7302, 0.8286], ["O", 0.2106, 0.8259, 0.8649], ["O", 0.4596, 0.8862, 0.0855], ["O", 0.517, 0.9129, 0.3984], ["Hf", 0.0036, 0.7141, 0.6043], ["Hf", 0.6974, 0.7766, 0.655], ["O", 0.3266, 0.4614, 0.3979], ["O", 0.3199, 0.9609, 0.2862], ["Sr", 0.046, 0.5902, 0.0687], ["O", 0.5435, 0.5822, 0.5058], ["O", 0.907, 0.0336, 0.8034], ["O", 0.9287, 0.4817, 0.9137], ["O", 0.65, 0.1009, 0.803], ["Sr", 0.0878, 0.2683, 0.0743], ["O", 0.8984, 0.663, 0.4786], ["O", 0.8705, 0.9185, 0.4519], ["O", 0.5262, 0.7129, 0.2885], ["O", 0.6249, 0.4531, 0.3323], ["O", 0.3363, 0.6979, 0.4506], ["O", 0.055, 0.207, 0.2967], ["O", 0.0549, 0.8878, 0.6184], ["O", 0.6945, 0.4389, 0.1197], ["O", 0.5295, 0.0567, 0.2277], ["O", 0.4625, 0.3618, 0.8524], ["O", 0.9139, 0.3894, 0.1318], ["Hf", 0.5595, 0.8031, 0.9497], ["Hf", 0.8186, 0.834, 0.0817], ["O", 0.342, 0.1778, 0.2491], ["O", 0.8893, 0.7234, 0.9661], ["O", 0.7457, 0.5988, 0.6585], ["O", 0.7095, 0.9559, 0.6418], ["Hf", 0.5238, 0.2083, 0.8869], ["O", 0.9794, 0.6034, 0.7326], ["Hf", 0.7295, 0.5464, 0.4864], ["Hf", 0.1863, 0.0024, 0.5742], ["Sr", 0.1847, 0.7908, 0.3393], ["Hf", 0.3005, 0.5148, 0.2333], ["O", 0.4552, 0.5123, 0.1526], ["O", 0.7361, 0.8888, 0.2429], ["O", 0.6818, 0.2269, 0.9906], ["O", 0.5141, 0.2483, 0.394], ["Hf", 0.984, 0.2, 0.7608], ["O", 0.8668, 0.8005, 0.6979], ["O", 0.1623, 0.537, 0.9024], ["Sr", 0.5477, 0.5199, 0.7339], ["Hf", 0.8, 0.3764, 0.9841], ["O", 0.9366, 0.7886, 0.2139]]}, "structure_after_r2scan": {"lattice_angstrom": [[11.819, 0.318, 0.114], [0.318, 11.13, -0.002], [0.114, -0.002, 11.508]], "sites_fractional": [["Sr", 0.5613, 0.2695, 0.186], ["Sr", 0.0281, 0.8473, 0.8576], ["O", 0.1214, 0.2909, 0.8546], ["Hf", 0.4978, 0.76, 0.4724], ["Hf", 0.7973, 0.3879, 0.2639], ["O", 0.8925, 0.1193, 0.5173], ["Sr", 0.6967, 0.1983, 0.4968], ["Hf", 0.3732, 0.052, 0.1326], ["O", 0.2009, 0.4018, 0.1295], ["O", 0.8997, 0.9736, 0.027], ["Hf", 0.6008, 0.5806, 0.1993], ["O", 0.6912, 0.9398, 0.9924], ["O", 0.7177, 0.4892, 0.876], ["Hf", 0.5726, 0.884, 0.2321], ["O", 0.1193, 0.9762, 0.4041], ["O", 0.4361, 0.1497, 0.7767], ["O", 0.8358, 0.3983, 0.4318], ["Sr", 0.2942, 0.2561, 0.6751], ["O", 0.6936, 0.7397, 0.4741], ["O", 0.652, 0.729, 0.0978], ["Hf", 0.7814, 0.0799, 0.9248], ["Hf", 0.0717, 0.466, 0.792], ["O", 0.4547, 0.6946, 0.8986], ["O", 0.1328, 0.6602, 0.5056], ["O", 0.327, 0.6479, 0.7097], ["O", 0.9481, 0.3422, 0.7021], ["O", 0.7589, 0.5942, 0.2922], ["O", 0.3102, 0.9336, 0.6534], ["Hf", 0.1956, 0.1094, 0.3109], ["O", 0.442, 0.1759, 0.0322], ["Sr", 0.012, 0.314, 0.5014], ["O", 0.5067, 0.1009, 0.5573], ["Hf", 0.885, 0.9763, 0.6148], ["O", 0.2734, 0.1262, 0.4784], ["Hf", 0.2764, 0.5684, 0.5677], ["Hf", 0.3491, 0.8102, 0.7829], ["Hf", 0.4377, 0.0901, 0.3973], ["Sr", 0.3355, 0.5375, 0.9572], ["O", 0.3985, 0.4265, 0.6117], ["Hf", 0.8323, 0.747, 0.3487], ["O", 0.6393, 0.3925, 0.5652], ["O", 0.8999, 0.2203, 0.9366], ["Sr", 0.9121, 0.0523, 0.3131], ["Hf", 0.5392, 0.0187, 0.7026], ["Hf", 0.4943, 0.4151, 0.4682], ["Hf", 0.825, 0.6133, 0.8231], ["O", 0.2218, 0.6322, 0.1923], ["O", 0.1662, 0.4471, 0.6408], ["O", 0.2009, 0.0707, 0.1349], ["O", 0.1078, 0.1352, 0.6567], ["O", 0.4775, 0.9217, 0.8424], ["O", 0.5306, 0.8274, 0.6386], ["O", 0.7611, 0.2206, 0.2765], ["O", 0.6785, 0.7414, 0.8241], ["O", 0.2217, 0.8402, 0.8794], ["O", 0.4663, 0.8922, 0.0908], ["O", 0.5309, 0.9231, 0.4018], ["Hf", 0.9888, 0.7144, 0.5756], ["Hf", 0.7004, 0.7834, 0.6482], ["O", 0.3301, 0.4786, 0.4031], ["O", 0.3343, 0.9669, 0.2958], ["Sr", 0.0396, 0.5744, 0.0873], ["O", 0.5456, 0.5889, 0.5123], ["O", 0.8989, 0.0464, 0.7821], ["O", 0.9284, 0.4793, 0.9093], ["O", 0.6528, 0.1058, 0.8044], ["Sr", 0.0816, 0.2503, 0.0761], ["O", 0.8961, 0.6234, 0.4673], ["O", 0.9041, 0.8607, 0.4644], ["O", 0.5232, 0.7181, 0.2941], ["O", 0.6175, 0.4517, 0.3328], ["O", 0.3409, 0.7224, 0.4783], ["O", 0.0534, 0.2103, 0.3047], ["O", 0.0524, 0.8879, 0.634], ["O", 0.6944, 0.4392, 0.1187], ["O", 0.5282, 0.0622, 0.2307], ["O", 0.4714, 0.3877, 0.8727], ["O", 0.9114, 0.3917, 0.1317], ["Hf", 0.5632, 0.8113, 0.9506], ["Hf", 0.818, 0.8317, 0.0791], ["O", 0.3418, 0.1932, 0.2625], ["O", 0.8826, 0.7202, 0.9553], ["O", 0.7457, 0.5969, 0.6561], ["O", 0.7125, 0.9684, 0.6236], ["Hf", 0.5267, 0.2252, 0.895], ["O", 0.9788, 0.6096, 0.7204], ["Hf", 0.7249, 0.5362, 0.4896], ["Hf", 0.1775, 0.9954, 0.571], ["Sr", 0.2161, 0.7888, 0.3286], ["Hf", 0.2993, 0.4838, 0.2306], ["O", 0.4527, 0.5008, 0.1556], ["O", 0.7439, 0.8858, 0.2498], ["O", 0.6871, 0.2313, 0.9882], ["O", 0.5114, 0.2533, 0.3953], ["Hf", 0.9986, 0.2038, 0.7831], ["O", 0.863, 0.8018, 0.6969], ["O", 0.1455, 0.56, 0.9042], ["Sr", 0.547, 0.5293, 0.7405], ["Hf", 0.802, 0.3784, 0.9851], ["O", 0.9294, 0.7553, 0.2016]]}, "run_times": ["r²SCAN and HSE06 on the channel's crystal in our DFT code (8 atoms): 8 s on 16 vCPUs (Intel Xeon).", "melt, quench and vibrations of the glass with PET-MAD, 6 runs (100 atoms): 2,120 to 2,501 s each on 4 vCPUs (AMD EPYC).", "r²SCAN relaxation of the glass in our DFT code, 6 runs (100 atoms): 233 to 700 s each on 16 vCPUs (AMD EPYC, Intel Xeon).", "levels of the glass in our DFT code, once with HSE06 and twice with dielectric-dependent PBE0, 6 runs (100 atoms): 541 to 2,048 s each on 16 vCPUs (AMD EPYC, Intel Xeon).", "melt and quench of the insulator on the channel with PET-MAD, 10 runs (272 atoms): 877 to 4,091 s each on 16 vCPUs (AMD EPYC).", "r²SCAN relaxation of the stack in our DFT code, 10 runs (368 atoms): 272 to 892 s each on 16 vCPUs (AMD EPYC, Intel Xeon)."]}